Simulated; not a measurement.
{"formula": "Cu2BeSnSe4", "space_group": "I-4", "property": "point defect", "of": {"defect": "Sn on Cu's site", "site": ["Cu", "2c", 0, 0.5, 0.25]}, "method": {"name": "HSE06 supercell at one k-point, with the atoms held where r²SCAN left them after a search in PBEsol, and corrected for its size", "program": "VASP 6.6.1, with our DFT code for the band gap and the permittivities, and pydefect 0.10.1 for the correction"}, "notes": ["Only the nearest neighbours are listed, so longer bonds may be left out.", "The remaining notes are on the crystal's structure and ground state.", "r²SCAN puts Cu's and Ag's filled d levels too high, so such a compound's gap is typically 0.6 to 1.1 eV too narrow, and can close."], "caution": "Some of these results are doubtful; see the notes after them.", "structure": {"cell": {"a": 5.593, "c": 11.016}, "sites": [["Cu", "2a", 0, 0, 0], ["Cu", "2c", 0, 0.5, 0.25], ["Be", "2b", 0, 0, 0.5], ["Sn", "2d", 0, 0.5, 0.75], ["Se", "8g", 0.224, 0.2507, 0.3871]], "relaxed_in": "r²SCAN", "starting_structure": "a calculated one, made by putting other elements into a structure from the Materials Project or the Crystallography Open Database and relaxing it with the learned potential PET-OMat"}, "values": {"host_band_gap_eV": 1.2, "stable_charges": [3, 2, 1, 0], "further_charges_may_be_stable": true, "transition_levels": [{"charges": "+3/+2", "above_valence_band_eV": 0.08, "below_conduction_band_eV": 1.11}, {"charges": "+2/+1", "above_valence_band_eV": 0.27, "below_conduction_band_eV": 0.92}, {"charges": "+1/0", "above_valence_band_eV": 1.19, "below_conduction_band_eV": 0.01, "kind": "shallow donor"}]}, "ground_state": {"method": "r²SCAN", "program": "our DFT code", "energy_above_hull_meV_per_atom": 18, "magnetic_order": "none"}, "notes_on_the_results": {"notes": ["Charges from +3 to +1 were calculated, in a supercell of 48 atoms whose images lie 10.4 Å apart. There, at one mean-value k-point, away from Γ, VASP relaxed twelve defect structures with PBEsol, and then, with r²SCAN, the best at each charge that the defect held. A relaxation stops, often at its first step in the second functional, once it is predicted to gain under 4 meV more in the first or 8 meV in the second, and that gain is counted. One that runs out of steps may have up to 50 meV left. The size correction (after Kumagai and Oba) uses a static permittivity of 11.9 to 12.5 by axis, from our DFT code's perturbation theory with r²SCAN. That functional gives this crystal a direct gap of only 0.48 eV, so the permittivity is a rough one, from a coarse k-mesh that avoids the points of high symmetry. Of two sites it is on the one that is lowest at a charge of +3, by 0.02 eV in PBEsol. Its other charges were started only there, and on another site its levels may differ.", "VASP then ran HSE06 on three of the defect's structures and on the perfect cell, with the atoms held. Those are the states that were stable in r²SCAN or might become so, and the hybrid hasn't tested any other charge. The valence-band top is the perfect cell's highest level, moved by r²SCAN's step from its k-point to the true top, and the gap of 1.2 eV is HSE06's by our DFT code. These values leave out spin–orbit coupling, which narrows the ground state's gap by 0.03 eV.", "As the Fermi level rises through the gap, the defect's charge seems to go from +3 to +2, then +1, then 0. (+3/+2) lies 0.08 eV above the valence-band top and 1.11 eV below the conduction-band bottom. (+2/+1) lies 0.27 eV above the valence-band top and 0.92 eV below the conduction-band bottom. (+1/0) is shallow: no supercell had that charge, and a hydrogen-like model with a calculated band mass of 0.14 free-electron masses binds it by roughly 0.013 eV. No negative state was found to be stable in the gap.", "Counting from the valence-band top, the study from r²SCAN's energies, in the same gap, has (+3/+2) at 0.17 eV; (+2/+1) at 0.37 eV; (+1/0) shallow, about 0.013 eV from the conduction-band bottom by a hydrogen-like model.", "At a charge of +3, it has 4 Se at 2.59 Å, where Cu had 4 Se at 2.41 Å. At a charge of +2, with one unpaired electron and 83% of the atoms' spin on one Sn and four Se, it has 4 Se at 2.66 to 2.69 Å, where Cu had 4 Se at 2.41 Å. At a charge of +1, it has 4 Se at 2.74 to 2.81 Å, where Cu had 4 Se at 2.41 Å, and lies 0.4 Å off the site.", "No run was made at a charge of 0, so a deeper state there isn't ruled out. No run was made at a negative charge, since the search stops where PBEsol shows no level of the defect's own for more electrons, so such a state isn't ruled out. That near the valence-band top, and at so high a charge, (+3/+2) and (+2/+1) may not lie in the gap at all, given the error of the correction for the cell's size.", "The study in r²SCAN has these doubts, which the hybrid hasn't tested. A separate search, for the crystal's doping limits, found this defect lower, with a formation energy at the valence-band top of 1.24 eV at a charge of +1, though perhaps on another site. So a stable charge or a level may be missing or wrong here.", "A shallow level's depth isn't the hybrid's own, since the model takes its mass and permittivity from the study in r²SCAN. The charge +2 is stable by only 0.10 eV, which is within this method's error, so it may not be stable at all."], "on_the_method": {"known_error": "This sort of defect wasn't checked systematically, but donors' levels deeper than 0.1 eV were 0.3 eV from measured ones on average, and anion vacancies' 0.5 eV."}}, "run_times": {"this_property": ["Our DFT code, r²SCAN single point (8 atoms, 4×4×4 k-mesh): 7 s on 4 vCPUs (AMD EPYC).", "Our DFT code, HSE06 single point with band energies (8 atoms, 5×5×5 k-mesh, bands at 1 k-point): 70 s on 16 vCPUs (AMD EPYC).", "Our DFT code, r²SCAN single point with band energies (8 atoms, 128 k-points, bands at 4 k-points): 10 s on 4 vCPUs (AMD EPYC).", "Our DFT code, r²SCAN DFPT permittivity and Born charges with their ground state (8 atoms, 4×4×4 k-mesh): 12 min on 4 vCPUs (AMD EPYC).", "Our DFT code, r²SCAN DFPT Γ-point phonons with their ground state (8 atoms, 4×4×4 k-mesh): 11 min on 16 vCPUs (AMD EPYC).", "pydefect, finite-size charge corrections, 18 runs: 2 to 3 s each on 4 vCPUs (AMD EPYC), summing to 40 s.", "Its runs, timed or not, include those on the perfect crystal, and the semilocal search for the defect's structures."]}}